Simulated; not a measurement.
{"series": "Zr(N(CH3)2)* → Zr* + N(CH3)2*, on the clean faces of conductors", "what_changes": "the face", "about": "These values are gathered from the members' own records, and the series may have further members that aren't given here. A pair of members is compared in the methods that have both. The methods disagree on it if two put it in opposite orders, each by more than any stated margin, and it's otherwise too close to tell if one is within that margin. Signs are counted likewise. A percentage is null where the mean size is within the margin. Agreement between methods doesn't show that they're right.", "quantities": [{"quantity": "the reaction's energy, in eV", "methods_and_checks": ["Plane-wave PAW DFT. rev-vdW-DF2 made the structures and vibrations, from starts that learned potentials proposed, and r²SCAN+rVV10, optB88-vdW and RPBE are single points on those structures. optB88-vdW is close kin to rev-vdW-DF2, so their agreement shows little, and RPBE has no dispersion, so it binds large fragments too weakly. A star marks what is adsorbed. Each fragment is alone in its cell on a clean face, where a film that grows is crowded and rough. Energies are electronic, with no zero-point energy unless they say so. Against 9 binding energies of H, O and small molecules on Ru, Rh and Ir, derived from measurements, the mean absolute error was 0.33 eV (29% of the mean size) in rev-vdW-DF2, 0.49 (43%) in r²SCAN+rVV10, 0.33 (29%) in optB88-vdW and 0.29 (25%) in RPBE. In rev-vdW-DF2, all of them were too strong. RPBE's error is mostly that of NH₃ and two alkanes, which it binds too weakly or not at all. In rev-vdW-DF2, 7 differences between them of over 0.2 eV (0.61 on average) were 25% off, and 100% had the right sign. So rev-vdW-DF2 missed our pass mark (0.2 eV and 25%, with differences under 50% off and 85% right in sign). Trends between faces are barely tested. No measured case had a halogen, a precursor or a large ligand, or was on Mo or a compound. In all 26 whole reactions that were checked against tabulated enthalpies (of metal halides, carbonyls and RuO₄), all four methods put the way from the gaseous precursor to the film too far uphill, by a mean 1.6 to 1.9 eV a molecule (47% to 57% of the mean size). Their spread doesn't show this error, and how it's shared among the steps is unknown."], "members": [{"member": "D0₂₃-ZrAl₃(110)", "rev-vdW-DF2": -0.05, "r²SCAN+rVV10": -0.09, "optB88-vdW": -0.04, "RPBE": 0.25}, {"member": "ZrSi₂(021)", "rev-vdW-DF2": 0.05, "r²SCAN+rVV10": 0.03, "optB88-vdW": 0.12, "RPBE": 0.55}], "agreement": {"margin": 0.05, "all methods but RPBE": {"on_each_member's_sign": {"agree": 0, "disagree": 0, "too_close_to_tell": 2}, "on_each_pair's_order": {"agree": 1, "disagree": 0}}, "all methods": {"on_each_member's_sign": {"agree": 0, "disagree": 1, "too_close_to_tell": 1}, "on_each_pair's_order": {"agree": 1, "disagree": 0}}, "r²SCAN+rVV10 against rev-vdW-DF2": {"on_each_member's_sign": {"agree": 0, "disagree": 0, "too_close_to_tell": 2}, "on_each_pair's_order": {"agree": 1, "disagree": 0}, "mean_difference": -0.03, "mean_absolute_difference_as_percent_of_the_mean_size": null, "mean_absolute_difference_in_changes_between_members_as_percent_of_their_mean_size": 20.0}, "optB88-vdW against rev-vdW-DF2": {"on_each_member's_sign": {"agree": 0, "disagree": 0, "too_close_to_tell": 2}, "on_each_pair's_order": {"agree": 1, "disagree": 0}, "mean_difference": 0.04, "mean_absolute_difference_as_percent_of_the_mean_size": null, "mean_absolute_difference_in_changes_between_members_as_percent_of_their_mean_size": 60.0}, "RPBE against rev-vdW-DF2": {"on_each_member's_sign": {"agree": 0, "disagree": 0, "too_close_to_tell": 2}, "on_each_pair's_order": {"agree": 1, "disagree": 0}, "mean_difference": 0.4, "mean_absolute_difference_as_percent_of_the_mean_size": null, "mean_absolute_difference_in_changes_between_members_as_percent_of_their_mean_size": 200.0}}}, {"quantity": "the barrier, as the rise from the reactants to the highest of them, the top and the products, in eV", "methods_and_checks": ["Plane-wave PAW DFT. rev-vdW-DF2 made the structures and vibrations, from starts that learned potentials proposed, and r²SCAN+rVV10, optB88-vdW and RPBE are single points on those structures. optB88-vdW is close kin to rev-vdW-DF2, so their agreement shows little, and RPBE has no dispersion, so it binds large fragments too weakly. A star marks what is adsorbed. Each fragment is alone in its cell on a clean face, where a film that grows is crowded and rough. Energies are electronic, with no zero-point energy unless they say so. Against 15 barriers of small molecules on Ru, Rh, Ir and NiAl, derived from measurements (three are those of functionals that match molecular beams, one of them RPBE), the mean absolute error was 0.41 eV (46% of the mean size) in rev-vdW-DF2, 0.50 (55%) in r²SCAN+rVV10, 0.35 (39%) in optB88-vdW and 0.16 (18%) in RPBE. On average rev-vdW-DF2 put the 7 from the gas 0.56 eV (77%) too low, the 5 splittings on the surface 0.29 eV (31%) too low and the 3 recombinations 0.28 eV (22%) too high. In rev-vdW-DF2, 29 differences between them of over 0.2 eV (0.87 on average) were 58% off, and 86% had the right sign. So rev-vdW-DF2 missed our pass mark (0.2 eV and 25%, with differences under 50% off and 85% right in sign). RPBE met it. Trends between faces are barely tested. No measured case had a halogen, a precursor or a large ligand, or was on Mo or a silicide. In all 26 whole reactions that were checked against tabulated enthalpies (of metal halides, carbonyls and RuO₄), all four methods put the way from the gaseous precursor to the film too far uphill, by a mean 1.6 to 1.9 eV a molecule (47% to 57% of the mean size). Their spread doesn't show this error, and how it's shared among the steps is unknown."], "members": [{"member": "D0₂₃-ZrAl₃(110)", "note": "The Zr–C distance is already 3.13 Å in the minimum before this saddle, which is past what counts as a bond. ", "rev-vdW-DF2": 0.97, "r²SCAN+rVV10": 1.06, "optB88-vdW": 0.96, "RPBE": 1.26}, {"member": "ZrSi₂(021)", "rev-vdW-DF2": 1.39, "r²SCAN+rVV10": 1.47, "optB88-vdW": 1.41, "RPBE": 1.73}], "agreement": {"margin": 0.05, "all methods but RPBE": {"on_each_member's_sign": {"agree": 2, "disagree": 0}, "on_each_pair's_order": {"agree": 1, "disagree": 0}}, "all methods": {"on_each_member's_sign": {"agree": 2, "disagree": 0}, "on_each_pair's_order": {"agree": 1, "disagree": 0}}, "r²SCAN+rVV10 against rev-vdW-DF2": {"on_each_member's_sign": {"agree": 2, "disagree": 0}, "on_each_pair's_order": {"agree": 1, "disagree": 0}, "mean_difference": 0.085, "mean_absolute_difference_as_percent_of_the_mean_size": 7.2, "mean_absolute_difference_in_changes_between_members_as_percent_of_their_mean_size": 2.4}, "optB88-vdW against rev-vdW-DF2": {"on_each_member's_sign": {"agree": 2, "disagree": 0}, "on_each_pair's_order": {"agree": 1, "disagree": 0}, "mean_difference": 0.005, "mean_absolute_difference_as_percent_of_the_mean_size": 1.3, "mean_absolute_difference_in_changes_between_members_as_percent_of_their_mean_size": 7.1}, "RPBE against rev-vdW-DF2": {"on_each_member's_sign": {"agree": 2, "disagree": 0}, "on_each_pair's_order": {"agree": 1, "disagree": 0}, "mean_difference": 0.315, "mean_absolute_difference_as_percent_of_the_mean_size": 26.7, "mean_absolute_difference_in_changes_between_members_as_percent_of_their_mean_size": 11.9}}}]}